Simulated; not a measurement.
{"formula": "Hf5Rh2In4", "space_group": "Pbam", "property": "orbital make-up of the electronic states", "method": {"name": "r²SCAN, with Löwdin's projections of the states", "program": "our DFT code", "known_error": "In our tests on 61 crystals, our DFT code and VASP agreed within 0.05 eV on a centre and 1 point on a share nine times in ten, but another choice of orbitals often changes a share by 10 to 60% of itself, and typically moves a centre by 0.1 eV, or by 0.3 for an early metal's d and 0.7 for a metal's p."}, "notes": ["Our DFT code projects the states on free atoms' orbitals, made orthogonal by Löwdin's method, and our own script averages over energy, so counts and shares are approximate.", "A shell's centre is the mean energy of the middle 80% of its filled states, over all its element's atoms, and its marks are the means around their 10% and 90% points. Its count includes its share of the bonds, so a formally empty shell has one too.", "Energies are from the Fermi level, and states are counted down to −12 eV, or −17 for Hf 5d, In 5s and In 5p. A shell may have gaps between its marks, so its centre is a mean and needn't be a level. Weight in a distant band can pull a mark far out, and the centre too.", "Densities of states are of both spins, and are converged to about 5%, except beside narrow peaks and in dips. Those at the Fermi level are averaged over about 0.1 eV, so beside a steep edge they take in its tail.", "The rest of the states lies in shells that aren't named, such as most elements' outer s, or in no orbital, as between the atoms. Most metals' empty p shells aren't projected on, so their neighbours' counts and shares take in part of that weight.", "These states are calculated without spin–orbit coupling, which would split Hf 5d and In 5p."], "structure": {"cell": {"a": 7.563, "b": 17.4, "c": 3.354}, "sites": [["Hf", "2a", 0, 0, 0], ["Hf", "4g", 0.1414, 0.4196, 0], ["Hf", "4g", 0.2351, 0.7225, 0], ["Rh", "4h", 0.0549, 0.307, 0.5], ["In", "4h", 0.0561, 0.8509, 0.5], ["In", "4h", 0.1967, 0.5669, 0.5]], "relaxed_in": "r²SCAN", "starting_structure": "a measured one from the Crystallography Open Database"}, "values": {"filled_shells": {"Hf 5d": {"electrons_per_atom": 3.0, "centre_eV": -2.43, "lower_mark_eV": -5.5, "upper_mark_eV": -0.5}, "Rh 4d": {"electrons_per_atom": 8.3, "centre_eV": -3.38, "lower_mark_eV": -4.5, "upper_mark_eV": -1.8}, "In 5s": {"electrons_per_atom": 1.0, "centre_eV": -6.52, "lower_mark_eV": -8.7, "upper_mark_eV": -2.8}, "In 5p": {"electrons_per_atom": 2.3, "centre_eV": -3.2, "lower_mark_eV": -6.8, "upper_mark_eV": -0.9}}, "states_at_the_fermi_level_per_eV_per_atom": 0.24, "mean_states_per_eV_per_atom_in_ranges_from_the_fermi_level": {"−1.5 to 0 eV": 0.55, "−0.3 to 0 eV": 0.35, "0 to 0.3 eV": 0.31, "0 to 1.5 eV": 0.64}, "shares_at_the_fermi_level_percent": {"Hf 5d": 55, "In 5p": 17, "Rh 4d": 15, "In 5s": 2, "the rest": 11}, "states_at_the_fermi_level_per_eV_per_atom_of_its_element": {"Hf 5d": 0.29, "Rh 4d": 0.2, "In 5s": 0.016, "In 5p": 0.11}}, "ground_state": {"method": "r²SCAN", "program": "our DFT code", "energy_above_hull_meV_per_atom": 0, "magnetic_order": "none"}, "notes_on_the_results": {"notes": ["Within 1.5 eV of the Fermi level the density of states, per eV and atom and averaged over about 0.1 eV, is highest (1.00) at the upper end of that range. Within 1.5 eV of the Fermi level it is lowest (0.24) at the Fermi level."]}, "run_times": {"this_property": ["Our DFT code, r²SCAN single point with density of states (22 atoms, 165 k-points, 720-point k-mesh for the density of states): 2.3 min on 16 vCPUs (AMD EPYC)."]}}